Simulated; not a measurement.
{"formula": "Rb6Cl5", "space_group": "C2/m", "property": "barrier to an ion's migration", "of": {"ion": "Cl", "charge": -1, "mechanism": "interstitial", "path": "the easiest"}, "method": {"name": "r²SCAN+rVV10 in a supercell, on paths from nudged elastic bands in the learned potential PET-OMat", "program": "The DFT code, with UPET 0.3.1 and ASE 3.30 for the paths", "known_error": "For insulators' own interstitials we have compared only four barriers with measurements, and plain r²SCAN was 0.2 to 0.4 eV too low for F in three fluorites, and 0.06 for Ag in AgBr; the highest of those barriers is about 1.0 eV; none of those tests was on a magnet."}, "notes": ["The barrier is the least energy, above the lowest form of one isolated interstitial, at which the hops that were found join into an endless path. The energy to make the interstitial, its binding to other defects, and zero-point motion are left out.", "The potential's own figures, the hops' lengths and the size corrections come from structures that the learned potential PET-OMat relaxed and DFT didn't. The potential was trained on PBE, and has no notion of charge.", "Each energy has its own size correction, for the strain between the defect and its periodic copies, which the potential finds in a cell of 275 atoms. By a sum over point charges, the charge's interaction with its copies makes the barrier too low by about 0.5 eV divided by the static permittivity, which wasn't calculated.", "An element's sites are numbered in the order in which the structure lists them.", "The search follows a limited number of forms and hops, and can miss a lower path.", "Fixed settings of the search for hops, unless a run says otherwise: BFGS relaxes the defect's forms to 0.015 eV/Å or for 150 steps, whichever comes first. Each hop is first relaxed halfway along, in up to 5 of the roomiest ways past the atoms in between. Only hops that may bear on a barrier, and a few more, get a band, by one of those ways. Another way gets one only if its middle lies below that band's top, so a lower way can be missed. A band starts with 5 to 9 images between its ends, and has springs of 1 eV/Å² and the improved tangent. FIRE moves it to 0.3 eV/Å or for 25 steps, and then, with its top image climbing and looser limits for the others, to 0.04 eV/Å or for 80 steps. A band that passes a resting place is split there. A top image that hasn't settled is then moved on its own, by BFGS. A hop is given up if its ends relax to other places, if over 0.12 eV/Å is left on its top image, or if an atom jumps over 2.2 Å between images. In a larger cell BFGS relaxes each form and saddle to 0.01 eV/Å or for 110 steps, with a saddle kept from moving along its unstable mode, or along its band if none is found. It counts as lost there if its fastest atom's distance to one of its 4 nearest neighbours changes by over 0.3 Å. Any band still running 120 minutes into the search is stopped, and so is any relaxation at 180 minutes.", "Fixed settings of the denser bands in PET-OMat: up to 12 hops that still have no saddle, and may decide the easiest path or the barrier that was asked for, get such bands from two starts, and keep the lower. Those have 7 to 35 images between their ends, whatever number the run has set, and springs of 5 eV/Å². FIRE moves them whole for up to 250 steps, and only then do their top images climb, by BFGS. They are given up 220 minutes into the search, and in this potential the search's other two limits on time are 180 minutes longer than usual.", "Fixed settings of DFT's correction of a hop: it takes up to 10 quasi-Newton steps, which start from the potential's force constants and move no atom over 0.2 Å. They end once the next is predicted to change the energy by under 0.02 eV, or 0.06 after the last that is allowed, and that change is added. A saddle whose first forces reach 0.15 eV/Å (rms) is also tested by a step off it, if any step is left.", "The remaining notes are on the crystal's structure and ground state.", "r²SCAN+rVV10 can choose the wrong magnetic order, or give one to a crystal that really has none."], "caution": "Some of these results are doubtful; see the notes after them.", "values": {"barrier_eV": 2.0, "path_crosses_the_crystal": "in the ab plane", "hops_calculated_in_DFT": [{"between": "form B and form B", "atoms_move_in_step": false, "atoms_move_by_Å": [3.6, 2.76, 0.95, 0.95], "saddle_above_the_lowest_form_eV": 2.0}, {"between": "form B and form B", "atoms_move_in_step": false, "atoms_move_by_Å": [4.42, 0.95, 0.95], "saddle_above_the_lowest_form_eV": 2.0}, {"between": "form B and form B", "atoms_move_by_Å": [2.17, 2.17], "saddle_above_the_lowest_form_eV": 2.02}, {"between": "form B and form B", "atoms_move_by_Å": [1.51, 1.51], "saddle_above_the_lowest_form_eV": 2.06}, {"between": "form B and form B", "atoms_move_by_Å": [2.96, 2.96, 0.95, 0.95], "saddle_above_the_lowest_form_eV": 2.08}], "energy_above_the_lowest_form_eV": {"form A": 0.0, "form B": 2.0}, "size_correction_in_the_barrier_eV": -0.08, "by_the_learned_potential_alone": {"barrier_eV": 2.28, "energies_along_the_limiting_hop_without_size_correction_eV": [2.28, 2.35, 2.36, 2.33, 2.26, 2.31, 2.31, 2.31, 2.31, 2.29], "limiting_hop_bows_by_Å": 1.0}}, "structure": {"cell": {"a": 8.063, "b": 13.963, "c": 8.063, "beta": 109.5}, "sites": [["Rb", "4i", 0.2481, 0, 0.7521], ["Rb", "8j", 0.2486, 0.1678, 0.2492], ["Cl", "2a", 0, 0, 0], ["Cl", "4g", 0, 0.3329, 0], ["Cl", "4h", 0, 0.1665, 0.5]], "relaxed_in": "r²SCAN+rVV10", "starting_structure": "a calculated one from the Alexandria database"}, "ground_state": {"method": "r²SCAN+rVV10", "program": "dft", "energy_above_hull_meV_per_atom": 36, "magnetic_order": "ferromagnetic", "kind_of_order_is_decided_in_this_method": false}, "notes_on_the_results": {"notes": ["The supercell has 55 atoms and repeats every 13.2 Å, with the crystal's lattice held. The interstitial is made by adding Cl⁻, against a uniform background charge, so no polaron goes with it. The crystal's gap is too narrow to tell whether the interstitial keeps that charge, or passes some of it to the bands.", "As the potential relaxes it, without DFT, the interstitial can rest in several forms. Form A is at (0.50, 0.00, 0.50), with 6 Rb at 3.28 Å and 12 Cl at 4.66 Å. Form B, which is 2.19 eV higher, is a pair of Cl atoms 3.33 Å apart, in place of one on a site of Cl1. Form C, which is 2.30 eV higher, is at (0.85, 0.17, 0.13), with 4 Rb at 2.92 to 2.97 Å and 4 Cl at 3.35 to 3.47 Å. Form D, which is 2.30 eV higher, is a pair of Cl atoms 3.44 Å apart, in place of one on a site of Cl2. Form E is 2.18 eV higher.", "The limiting hop is nearly flat, with its middle a little below its ends, so the barrier is the interstitial's own energy at those, above its lowest form. The search found no way from form A onto the endless path that is as low as the path itself, whose forms lie about 2.0 eV or more above that one. That difference is part of the barrier, which therefore suits interstitials that have had time to settle among their forms. One that is already on the path moves more easily. The path that was followed crosses the crystal along a. With other hops, which only the potential followed here and puts no higher than the limiting one, a path crosses the crystal in the ab plane.", "Where the potential has the limiting hop's saddle, the Cl that moves farthest has 4 Rb at 2.91 to 2.99 Å and 4 Cl at 3.31 to 3.49 Å (of the other atoms the nearest is Rb, at 5.16 Å). If its nearest Rb at the saddle had stayed where they are in the perfect crystal, they would be 2.61 to 3.09 Å away. In the potential, and before any correction for the cell's size, the limiting hop has a resting place on the way, 0.10 eV below the saddle.", "The supercell's net moment is 3.0 μB with the interstitial at rest, and 5.0 at the saddle. Each was started from one pattern of spins, and other states of the spins or orbitals, which weren't searched, could shift the barrier.", "On the potential's interstitial and saddle, r²SCAN+rVV10 found forces of 0.05 eV/Å (rms). Relaxing them in r²SCAN+rVV10 moved atoms by up to 0.08 Å. That took 1 step for the interstitial and 1 step for the saddle.", "Of 40 candidate hops, the potential has a finished band for 22. The search dropped 3 of the 40 beforehand, for lying over about 5 eV halfway or for sliding to another resting place. With no correction for the cell's size, it has the limiting hop's top at 2.36 eV. The lowest hops that this calculation left to the potential are one from form B to form B, in which 2 atoms move together, by 3.10 and 0.78 Å, with its top at 2.30 eV by a path that bows 5.0 Å; one from form C to form C, in which 2 atoms move together, by 2.94 and 2.65 Å, at 2.34 eV; one from form B to form C, in which 2 atoms move together, by 2.94 and 2.40 Å, at 2.34 eV. Those with no finished band include one from form B to form C, in which 2 atoms move, by 3.74 and 0.95 Å, whose roughly relaxed middle lies at 2.37 eV.", "No barrier is given for all three directions, since parts of the hops' paths, joined where the Cl rests on the way, seem to cross the crystal in all three directions at about 2.36 eV in the learned potential's smaller cell, against 2.44 by whole hops, and the search didn't follow that up.", "To the potential this lattice is squeezed, with a mean pressure of 1.0 GPa, which can shift its own values. PET-OMat takes no spins as input, and learned mostly from parallel ones.", "In the supercell the potential has 2.36 eV for the saddle that limits its own easiest path, and on the same structures, with no atom moved, a second potential, MACE-MPA-0, has 2.25 eV.", "The remaining notes are on the crystal's structure and ground state.", "The magnetic order is undecided, since a rougher run with opposed spins, which are slight within the atomic spheres, ended near or below parallel spins and wasn't followed up.", "In r²SCAN+rVV10, a gap as narrow as this crystal's is often half the real one, or less."]}, "run_times": {"this_property": ["The learned potential PET-OMat, relaxations and nudged elastic bands for an interstitial's hops, then single points of the smaller cell in MACE-MPA-0 (56 atoms, at least 22 paths, minima and saddles relaxed again with 276 atoms): 51 min on 16 vCPUs (AMD EPYC).", "The learned potential PET-OMat, finite-difference Hessian to precondition DFT's steps, 7 runs (56 atoms): 19 to 43 s each on 4 vCPUs, summing to 3.2 min.", "r²SCAN+rVV10 single point, 15 runs (56 atoms, 4 k-points, spin-polarised, charged cell): 24 s to 1.8 min each on 16 vCPUs (Intel Xeon), summing to 14 min.", "Together these used 17 vCPU-hours."]}}